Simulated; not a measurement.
{"formula": "SrCaLaSbO6", "space_group": "Pc", "property": "band gap under pressure", "method": {"name": "r²SCAN, from cells of slightly less and more volume with the shape and atoms relaxed, at 0 K", "program": "dft", "known_error": "In our tests of r²SCAN on nine mostly stiff crystals without moments, the gap's dE/d ln V was on average 1.0 eV from the measured one and its dE/dP 7 meV per GPa, though a soft crystal's error per GPa can be many times that."}, "notes": ["The slopes leave out spin–orbit coupling, which can change them.", "The remaining notes are on the crystal's structure and ground state.", "The gap in r²SCAN is typically 20 to 30% too narrow, by our tests."], "values": {"gap_slope_with_pressure_meV_per_GPa": 62.6, "gap_slope_with_log_volume_eV": -8.26, "least_direct_gap_slope_with_log_volume_eV": -8.25, "hydrostatic_bulk_modulus_GPa": 132}, "structure": {"cell": {"a": 5.767, "b": 5.931, "c": 10.051, "beta": 124.88}, "sites": [["Sr", "2a", 0, 0.2077, 0], ["Ca", "2a", 0.2615, 0.2449, 0.7501], ["La", "2a", 0.5228, 0.3019, 0.4978], ["Sb", "2a", 0.7616, 0.2488, 0.2505], ["O", "2a", 0.0984, 0.2163, 0.4804], ["O", "2a", 0.4425, 0.291, 0.0194], ["O", "2a", 0.5315, 0.0674, 0.3018], ["O", "2a", 0.6254, 0.481, 0.8066], ["O", "2a", 0.878, 0.0326, 0.6934], ["O", "2a", 0.9918, 0.4433, 0.2071]], "relaxed_in": "r²SCAN", "starting_structure": "a calculated one from the Alexandria database"}, "ground_state": {"method": "r²SCAN", "program": "dft", "energy_above_hull_meV_per_atom": 0, "band_gap_eV": 4.66, "band_gap_with_spin_orbit_eV": 4.66, "magnetic_order": "none"}, "notes_on_the_results": {"notes": ["With 2% less and more volume (steps of 0.02 in ln V), and the shape and atoms relaxed, the pressure changes by +2.76 and −2.52 GPa, which is a bulk modulus of 132 GPa. Each 1% of volume changes a by 0.29%, b by 0.35% and c by 0.33%, and the angles too.", "The r²SCAN gap changes by +166 meV when squeezed and by −164 meV when stretched, so dE/d ln V is −8.26 eV and dE/dP is 62.6 meV per GPa.", "The least direct gap changes by +166 meV when squeezed and by −164 meV when stretched, so its dE/d ln V is −8.25 eV and its dE/dP is 62.5 meV per GPa."]}, "run_times": {"this_property": ["r²SCAN relaxation in a fixed cell, 7 runs (20 atoms, 150 k-points): from 21 s (1 step) to 52 s (4 steps) on 16 vCPUs (AMD EPYC), summing to 5.1 min.", "r²SCAN single point with band energies, 3 runs (20 atoms, 36 k-points, bands at 60 k-points): 19 to 21 s each on 16 vCPUs (AMD EPYC), summing to 60 s.", "Together these used 97 vCPU-minutes."]}}